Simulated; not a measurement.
{"formula": "LiNbO3", "space_group": "R-3c", "property": "surface energy and band edges", "of": {"face": "(0 0 0 1)", "termination": "half a plane of Nb, with LiO3 at 1.14 Å beneath it as cut"}, "method": {"name": "r²SCAN on a slab", "program": "dft"}, "notes": ["The cut leaves half of one plane on each side, and a face that ends in a whole plane can have very different values.", "The cut breaks 12.9 Nb–O (1.98 Å) bonds per nm², besides 25.8 Li–O (2.80 Å) contacts, for the two new faces together.", "The slab is bare and stoichiometric. A learned potential (PET-OMat) chose its cut and starting positions, from which r²SCAN relaxed it, with its middle held.", "The remaining notes are on the crystal's structure and ground state.", "The gap in r²SCAN is typically 20 to 30% too narrow, by our tests."], "caution": "Some of these results are doubtful; see the notes after them.", "values": {"surface_energy_J_per_m2": null, "ionisation_energy_eV": null, "electron_affinity_eV": null}, "structure": {"cell": {"a": 5.185, "c": 13.688}, "sites": [["Li", "6a", 0, 0, 0.25], ["Nb", "6b", 0, 0, 0], ["O", "18e", 0.3784, 0, 0.25]], "relaxed_in": "r²SCAN", "starting_structure": "a calculated one from the Materials Project", "slab": {"atoms": 100, "thickness_A": 22.8, "surface_cell": {"a": 5.18, "b": 8.98, "gamma": 90.0}}}, "ground_state": {"method": "r²SCAN", "program": "dft", "energy_above_hull_meV_per_atom": 32, "magnetic_order": "none"}, "notes_on_the_results": {"notes": ["More than 3.5 Å below the face, neighbouring atoms move 0.6 Å against each other as the slab relaxes, so it may no longer be a piece of this crystal. So its figures are unreliable, and none is given as a value.", "The remaining notes are on the crystal's structure and ground state.", "The crystal lies 32 meV per atom above another structure of this formula, a measured one (COD 2101175) in space group R3c."], "on_the_method": {"known_error": "None applies, since it gives no value."}}, "run_times": {"this_property": ["The learned potential PET-OMat, first guess at the structure, which DFT may not use (10 atoms): 8 s on 4 vCPUs (AMD EPYC).", "The learned potential PET-OMat, screening and relaxations of candidate slabs, 2 runs (at most 128 atoms): 91 s (1 face) and 11 min (14 faces) on 16 vCPUs (AMD EPYC).", "r²SCAN relaxation in a fixed cell, 2 runs (cell with vacuum): 27 s (60 atoms, 8 k-points, 9 steps) and 1.8 min (100 atoms, 15 k-points, 12 steps) on 16 vCPUs (AMD EPYC).", "r²SCAN single point, 3 runs: from 10 s (20 atoms, 192 k-points) to 67 s (100 atoms, 24 k-points, cell with vacuum) on 16 vCPUs (AMD EPYC), summing to 1.8 min.", "r²SCAN single point with band energies (100 atoms, 24 k-points, bands at 29 k-points, cell with vacuum): 1.7 min on 16 vCPUs (AMD EPYC).", "r²SCAN single point with band energies, 2 runs (10 atoms, bands at 1 k-point): 4 s (108 k-points) and 5 s (4×4×4 k-mesh) on 4 vCPUs (AMD EPYC).", "HSE06 single point with band energies (10 atoms, 108 k-points, bands at 2 k-points): 14 s on 16 vCPUs (AMD EPYC).", "Together these used 5.0 vCPU-hours."]}}